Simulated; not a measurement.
{"formula": "BiIrF8", "space_group": "P2_1/m", "property": "Mössbauer parameters", "of": {"nucleus": "193Ir"}, "method": {"name": "r²SCAN+rVV10", "program": "dft", "known_error": "These runs use the DFT code's usual PAW data, as the ground state did."}, "notes": ["The hyperfine field rests on the calculated magnetic order, leaves out its orbital and dipolar parts, which can be as large, and isn't given as a value. It has hardly been tested at this nucleus, and may be several times off.", "Spin–orbit coupling is left out, which can move the gradients at and beside Bi and Ir. In our tests it moved some heavy elements' by next to nothing, and Bi's in Bi₂Se₃ by over half.", "The gradients are those of the magnetic state, whose order, uneven filling of the orbitals or slight distortion can give a site a gradient or an asymmetry that the structure's symmetry forbids.", "The gradient at Ir depends on how its open d shell is filled, which spin–orbit coupling, left out here, can change. In our tests on four salts of Fe with nearly degenerate d orbitals, the splittings were mostly 1.6 to 3 times too large.", "The remaining notes are on the crystal's structure and ground state.", "Without a U, the gap in r²SCAN+rVV10 of a compound with moments on an open d shell can be several times too narrow.", "The magnetic orders were compared without spin–orbit coupling, which is strong on Ir, and can change which is lowest.", "r²SCAN+rVV10 can choose the wrong magnetic order, or give one to a crystal that really has none."], "structure": {"cell": {"a": 6.268, "b": 6.779, "c": 7.02, "beta": 106.42}, "sites": [["Bi", "2e", 0.0719, 0.25, 0.4335], ["Ir", "2e", 0.6986, 0.25, 0.8106], ["F", "2e", 0.445, 0.25, 0.8993], ["F", "2e", 0.5038, 0.25, 0.5486], ["F", "2e", 0.8947, 0.25, 0.0759], ["F", "2e", 0.9732, 0.25, 0.729], ["F", "4f", 0.1996, 0.5368, 0.6063], ["F", "4f", 0.2906, 0.0229, 0.1928]], "relaxed_in": "r²SCAN+rVV10", "starting_structure": "a guess, made by putting other elements into another crystal's structure, and relaxing or resizing it with learned potentials"}, "values": {"sites": {"Ir": {"isomer_shift_mm_per_s": -0.45, "quadrupole_splitting_mm_per_s": 5.19, "Vzz_1e21_V_per_m2": 33.7, "asymmetry": 0.03, "Vzz_axis": "along b (towards a neighbouring F)", "contact_hyperfine_field_T": null}}}, "ground_state": {"method": "r²SCAN+rVV10", "program": "dft", "energy_above_hull_meV_per_atom": 8, "magnetic_order": "antiferromagnetic"}, "notes_on_the_results": {"notes": ["The parameters are for atoms at rest. Velocities are for the γ ray of 73 keV. The splitting has the sign of eQVzz, for the ground level's tabulated quadrupole moment Q of +751 mb (Stone, IAEA, INDC(NDS)-0833, 2021).", "At Ir the calculation gives a contact hyperfine field of size 85.2 T.", "By Löwdin's projections in the DFT code, Ir's d orbitals hold 6.39 electrons, and dxy + dx²−y² − (dxz + dyz)/2 − dz² is +0.58, with z along the axis of Vzz. These counts move charge from anions to cations, so they compare only between sites with like neighbours, and to about 0.03 electron. A positive imbalance makes Vzz more positive, but uneven p orbitals, which aren't counted, often outweigh it.", "The isomer shift is against Ir metal, from the density at the nucleus by a straight line that is fitted to the measured shifts of 7 sites. So few sites make the known error itself unsure, and five of them are complex ions, which we calculated in salts of our own choice."]}, "run_times": {"this_property": ["r²SCAN+rVV10 single point with electric field gradients (20 atoms, 150 k-points, spin-polarised): 2.8 min on 4 vCPUs (Intel Xeon).", "r²SCAN+rVV10 single point (20 atoms, 150 k-points, spin-polarised): 73 s on 16 vCPUs (AMD EPYC).", "Together these used 31 vCPU-minutes."]}}